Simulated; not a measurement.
{"formula": "As2S2.25Se0.75", "space_group": "P2_1/c", "property": "random alloy", "of": {"alloy": "As2(S1-xSex)3", "x": 0.25}, "method": {"name": "r²SCAN+rVV10 on a special quasirandom cell of 80 atoms, at 0 K and without the entropy of mixing; the gap is HSE06's without spin–orbit coupling, self-consistent on one k-point, plus what a dense mesh adds in the end members, and with degenerate band edges averaged", "program": "The DFT code, and icet 4.0 for the arrangement", "known_error": "In our tests on 150 semiconductors to which it gave 1 to 4 eV, HSE06 missed the measured gap by 0.3 eV on average, and was up to about 1 eV too narrow in ionic ones; in 15 alloys, mostly of tetrahedral semiconductors, its bowing was 0.2 eV off on average."}, "notes": ["A point with no name holds a band edge of an end member, and in the alloy may lie on a valley's slope.", "The distances are means over each shared site's 2 nearest atoms.", "Se is spread evenly over 3 kinds of site, though real atoms may prefer one.", "Coordinates of k are in the reciprocal axes of the conventional cell."], "structure": {"cell": {"a": 4.294, "b": 9.752, "c": 12.343, "beta": 109.87}, "sites": [["As", "4e", 0.1068, 0.3058, 0.2344], ["As", "4e", 0.3809, 0.1783, 0.0122], [{"S": 0.75, "Se": 0.25}, "4e", 0.0565, 0.705, 0.1224], [{"S": 0.75, "Se": 0.25}, "4e", 0.1726, 0.1, 0.152], [{"S": 0.75, "Se": 0.25}, "4e", 0.3813, 0.622, 0.9014]], "relaxed_in": "r²SCAN+rVV10", "starting_structure": "one between the relaxed As2S3 and As2Se3, both begun in the structure of As2S3, which is a measured one from the Crystallography Open Database"}, "values": {"band_gap_eV": 2.49, "band_gap_with_spin_orbit_eV": 2.48, "gap_type": "indirect", "valence_top_at": "zone-boundary point k = (0.5, 0, 0)", "conduction_bottom_at": "near k = (0.07, 0.29, −0.31)", "least_direct_gap_eV": 2.76, "gaps_to_the_conduction_edge_at_other_points_eV": {"Γ": 2.53, "near k = (0.23, 0.31, −0.28)": 2.63}, "bowing_at_this_x_eV": 0.27, "end_members_gaps_in_this_structure_eV": {"As2S3": 2.72, "As2Se3": 2.01}, "mixing_energy_meV_per_atom": 3.0, "interaction_parameter_eV_per_shared_site": 0.027, "formation_energy_eV_per_atom": -0.16, "density_g_per_cm3": 3.84, "volume_Å3_per_atom": 24.3, "volume_above_vegards_law_percent": 0.3, "mean_nearest_neighbour_distances_Å": {"As–S": 2.28, "As–Se": 2.42}}, "ground_state": {"method": "r²SCAN+rVV10", "program": "dft", "energy_above_hull_meV_per_atom": 10}, "notes_on_the_results": {"notes": ["Among measured and predicted phases the hull is of As2SeS2 (P2_1/c) and As2S3 (P2_1/c), and lies 7 meV per atom below the end members in this structure, from which the mixing energy is taken.", "The structure is the supercell's average, in As2S3's symmetry, and the atoms lie up to 0.16 Å from its sites. A learned potential took the relaxation's first steps, and DFT finished it.", "The formation energy is relative to grey As, orthorhombic S₈ and trigonal Se."]}, "run_times": {"this_property": ["r²SCAN+rVV10 single point, 2 runs (20 atoms, 20 k-points, spin-polarised): 8 to 9 s each on 16 vCPUs (AMD EPYC).", "r²SCAN+rVV10 relaxation, 4 runs (20 atoms): from 6 s (84 k-points, 2 steps) to 18 s (20 k-points, 10 steps) on 16 vCPUs (AMD EPYC), summing to 44 s.", "r²SCAN+rVV10 single point with band energies, 3 runs (20 atoms, 20 k-points): from 9 s (bands at 37 k-points) to 14 s (bands at 72 k-points) on 16 vCPUs (AMD EPYC), summing to 34 s.", "The learned potential PET-MAD, first guess at the structure, which DFT may not use (20 atoms): 16 s on 4 vCPUs (Intel Xeon).", "r²SCAN+rVV10 single point, 2 runs (20 atoms, spin-polarised): 15 s (20 k-points) and 20 s (16 k-points) on 16 vCPUs (Intel Xeon).", "r²SCAN+rVV10 single point, 2 runs (20 atoms, 32 k-points): 19 to 26 s each on 4 vCPUs (Intel Xeon).", "r²SCAN+rVV10 relaxation, 5 runs: from 10 s (20 atoms, 12 k-points, 6 steps) to 2.7 min (80 atoms, 2×2×2 k-mesh, 9 steps) on 16 vCPUs (Intel Xeon), summing to 4.0 min.", "r²SCAN+rVV10 single point with band energies, 4 runs: from 12 s (20 atoms, 20 k-points, bands at 30 k-points) to 49 s (80 atoms, 1 k-point, bands at 7 k-points) on 16 vCPUs (Intel Xeon), summing to 1.9 min.", "r²SCAN+rVV10 single point with band energies, 2 runs (20 atoms, 4 k-points, bands at 5 k-points): 11 to 27 s each on 4 vCPUs (Intel Xeon).", "The learned potential PET-MAD, relaxations of the shaken end members, with the choice of their supercell (80 atoms): 78 s on 4 vCPUs (Intel Xeon).", "HSE06 single point with band energies, 3 runs (20 atoms, bands at 5 k-points): from 27 s (24 k-points) to 72 s (4 k-points) on 16 vCPUs (Intel Xeon), summing to 2.4 min.", "HSE06 single point with band energies (20 atoms, 45 k-points, bands at 5 k-points): 42 s on 32 vCPUs (Intel Xeon).", "icet and the learned potential PET-MAD, search for a special quasirandom structure, and its relaxation to start DFT from (80 atoms): 54 s on 4 vCPUs (Intel Xeon).", "r²SCAN+rVV10+SOC single point with band energies, 2 runs (20 atoms, 4 k-points, bands at 5 k-points): 8 to 15 s each on 16 vCPUs.", "HSE06 single point with unfolded bands (80 atoms, 1 k-point, bands at 5 k-points): 29 min on 16 vCPUs (Intel Xeon).", "Together these used 11 vCPU-hours.", "Its runs, timed or not, include those on its pure end members."]}}